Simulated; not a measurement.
{"step": "Ni(CO)2* → Ni(CO)* + CO*", "face": "δ-Ni₂Si(100)", "about": "Part of a network of reactions for the thermal atomic layer deposition of Ni2Si on itself. The slab was cut from the crystal at rev-vdW-DF2's lattice (a = 5.016, b = 3.715, c = 7.040 Å), and is 6.9 Å thick, with its lowest 44% of atoms held and Ni outermost. In rev-vdW-DF2 it had the lowest surface energy, by only 1 to 3%, of 57 endings of 9 low-index faces that aren't polar, each in its smallest cell, at chemical potentials midway between those of the film's equilibria with its two neighbouring solids. In rev-vdW-DF2's tests of this slab with Cl, CO and an adatom, a finer k-mesh than the energies' moved an energy of adsorption by up to 0.007 eV (0.5%), a wider cell (where the site was the same) by 0.009 eV (0.7%), and more held layers by 0.07 eV (5.0%), where the percentages are of those energies' mean size. The film is taken to be this form of the crystal, though it may grow in another, or be amorphous.", "method": "Plane-wave PAW DFT in our DFT code. rev-vdW-DF2 made the structures and vibrations, from starts that learned potentials proposed, and r²SCAN+rVV10, optB88-vdW and RPBE are single points on those structures. optB88-vdW is close kin to rev-vdW-DF2, so their agreement shows little, and RPBE has no dispersion, so it binds large fragments too weakly. A star marks what is adsorbed. Each fragment is alone in its cell on a clean face, where a film that grows is crowded and rough. Energies are electronic, with no zero-point energy unless they say so. The slab is Ni48Si24, with its lowest 32 atoms held, in a cell of 1.05 nm² by 22.5 Å, with a dipole correction. Its k-mesh is 2×2 shifted for structures and 3×3 for energies, which are extrapolated from a Gaussian smearing of 0.2 eV. Each energy had a search for lower electronic states. rev-vdW-DF2's also tested for a magnet, and the other methods have spin only where it found one. Wavenumbers are with the slab held still, so by the reduced mass the stretch of a bond to one of its atoms is too low, by up to about half where that atom is much the lighter. Reactants and products are each at their lowest found, and apart, from runs that aren't among those timed here. Atoms count as bonded within 1.22 times the sum of their covalent radii plus 0.1 Å, and hollows of different stacking aren't told apart.", "search": "The learned potential PET-MAD began 18 scans and 40 guesses with the bonds half made, and refined the lowest, which it also tried at 24 other places. Another learned potential climbed from 32 copies of the lowest tops. DFT tried 3 of the lowest paths, and a lower one may exist. Moves between sites and conformers are taken to be faster than the step. One calculator jumped between all these structures, which is the likely cause of any warning on its trajectory's energy.", "known_errors": ["Against 15 barriers of small molecules on Ru, Rh, Ir and NiAl, derived from measurements (three are those of functionals that match molecular beams, one of them RPBE), the mean absolute error was 0.41 eV (46% of the mean size) in rev-vdW-DF2, 0.50 (55%) in r²SCAN+rVV10, 0.35 (39%) in optB88-vdW and 0.16 (18%) in RPBE. On average rev-vdW-DF2 put the 7 from the gas 0.56 eV (77%) too low, the 5 splittings on the surface 0.29 eV (31%) too low and the 3 recombinations 0.28 eV (22%) too high. In rev-vdW-DF2, 29 differences between them of over 0.2 eV (0.87 on average) were 58% off, and 86% had the right sign. So rev-vdW-DF2 missed our pass mark (0.2 eV and 25%, with differences under 50% off and 85% right in sign). RPBE met it. Trends between faces are barely tested. No measured case had a halogen, a precursor or a large ligand, or was on Mo or a silicide.", "In all 26 whole reactions that were checked against tabulated enthalpies (of metal halides, carbonyls and RuO₄), all four methods put the way from the gaseous precursor to the film too far uphill, by a mean 1.6 to 1.9 eV a molecule (47% to 57% of the mean size). Their spread doesn't show this error, and how it's shared among the steps is unknown.", "A random 162 steps were searched again on PET-MAD alone, about three times as hard and from another seed. In rev-vdW-DF2 its top was over 0.1 eV lower (about 14% of a typical barrier) in 24, and that much higher in 11. Only 10 of the lower ones were converged saddles that lead to the products, and those were at most 0.5 eV lower.", "As a test of the program alone, VASP made r²SCAN+rVV10 single points on the same structures for 1099 steps of smaller fragments without spin. Its barriers differed from our DFT code's by a mean 0.004 eV (0.6% of their mean size), and by at most 0.03."], "outcome": "The top is a saddle that was converged on DFT's forces, with a negative curvature along its mode. DFT relaxations from its two sides gave the structures before and after it. Those could stop at 0.05 eV/Å, so either may be a shelf and no true minimum.", "top_above_the_reactants_eV": {"rev-vdW-DF2": 0.15, "r²SCAN+rVV10": 0.14, "optB88-vdW": 0.08, "RPBE": 0.09, "range": "0.07 eV, 61% of their mean size (0.07 eV without RPBE)"}, "reaction_energy_eV": {"rev-vdW-DF2": -0.34, "r²SCAN+rVV10": -0.34, "optB88-vdW": -0.42, "RPBE": -0.48, "range": "0.14 eV, 35% of their mean size (0.08 eV without RPBE)", "signs": "agree"}, "rates": {"about": "By transition-state theory, at kT/h over the highest in free energy of the top and the two sides, with no tunnelling, diffusion or count of equivalent paths. Where two fragments meet, a constant is per site, and is to be multiplied by both coverages. The adsorbate's atoms vibrate harmonically on a rigid slab, with imaginary modes and those under 50 cm⁻¹ raised to that, which understates the entropy of what is loosely bound.", "°C": [200, 300, 400], "forward": {"rev-vdW-DF2_zero_point_change_to_the_top_eV": 0.0, "rev-vdW-DF2_prefactor_over_the_top_at_300_°C_per_s": "1.1e+13", "log10_rate_constant_per_s": {"rev-vdW-DF2": [11.5, 11.8, 12.0], "r²SCAN+rVV10": [11.5, 11.8, 12.0], "optB88-vdW": [12.2, 12.4, 12.5], "RPBE": [12.1, 12.3, 12.4], "range": [0.7, 0.6, 0.5], "range_without_RPBE": [0.7, 0.6, 0.5]}}, "backward": {"rev-vdW-DF2_zero_point_change_to_the_top_eV": -0.02, "rev-vdW-DF2_prefactor_over_the_top_at_300_°C_per_s": "2.7e+12", "log10_rate_constant_per_s": {"rev-vdW-DF2": [7.5, 8.4, 9.0], "r²SCAN+rVV10": [7.5, 8.4, 9.0], "optB88-vdW": [7.3, 8.2, 8.9], "RPBE": [6.5, 7.6, 8.3], "range": [1.0, 0.8, 0.7], "range_without_RPBE": [0.2, 0.2, 0.1]}}}, "in_rev-vdW-DF2": {"apart": {"Ni(CO)2*": "Ni to 2 Ni and 1 Si; C to 1 Ni (×2)", "Ni(CO)*": "Ni to 3 Ni and 3 Si", "CO*": "C to 1 Ni"}, "along_the_path": {"before": {"eV_against_the_top_on_the_structures_mesh": 0.0, "parting_Ni1–C4_Å": 2.06, "bonded": "Ni to 3 Ni and 2 Si; C to 1 Ni"}, "top": {"eV_against_the_top_on_the_structures_mesh": 0.0, "parting_Ni1–C4_Å": 2.24, "bonded": "Ni to 3 Ni and 2 Si; C to 1 Ni"}, "after": {"eV_against_the_top_on_the_structures_mesh": -0.49, "parting_Ni1–C4_Å": 4.09, "bonded": "Ni to 3 Ni and 3 Si; C to 1 Ni"}}, "at_the_top": {"bonds_to_the_slab_Å": {"Ni1–Si(s)": [2.33, 2.39], "Ni1–Ni(s)": [2.45, 2.54, 2.75], "C4–Ni(s)": [1.8]}, "own_bonds_Å": {"Ni1–C2": 1.78, "C2–O3": 1.15, "Ni1–C4": 2.24, "C4–O5": 1.16}, "bader_charge_e": -0.27, "bader_charges_e": {"Ni1": 0.14, "C2": 0.94, "O3": -1.1, "C4": 0.84, "O5": -1.08}, "work_function_eV": {"clean": 4.95, "with_it": 5.32}, "d_band_centre_of_the_bonded_atoms_when_clean_eV": -1.52, "largest_move_of_a_slab_atom_Å": 0.2, "wavenumbers_cm-1": "83i 40 48 59 86 139 170 254 361 380 383 417 482 1936 2028", "structure_Å": "Ni1 0.00 0.00 0.79; C2 -0.55 -0.96 2.18; O3 -0.92 -1.60 3.06; C4 0.35 1.96 1.81; O5 0.60 2.02 2.94; Ni(s) 0.71 0.58 -1.49; Si(s) 1.13 -1.58 -0.60; Si(s) -1.54 0.91 -0.71; Ni(s) 2.64 0.05 0.00; Ni(s) 0.09 2.44 0.09"}}, "run_times": ["a search for a fragment's poses with the learned potential PET-MAD (77 atoms): 711 s on 16 vCPUs (AMD EPYC).", "a search for a step's saddles with the learned potential PET-MAD (77 atoms): 1,232 s on 16 vCPUs (AMD EPYC).", "rev-vdW-DF2 search for a saddle and its ends in our DFT code, with the learned potential PET-MAD choosing the steps, 2 runs (77 atoms): 163 to 1,439 s each on 16 vCPUs (AMD EPYC, Intel Xeon).", "rev-vdW-DF2 relaxation of a slab in our DFT code (72 atoms): 23 s on 16 vCPUs (AMD EPYC).", "rev-vdW-DF2 single point on a slab in our DFT code, with a search for lower electronic states, 3 runs (72 to 77 atoms): 21 to 200 s each on 16 vCPUs (AMD EPYC).", "r²SCAN+rVV10 single point on a slab in our DFT code, with a search for lower electronic states, 2 runs (72 to 77 atoms): 89 to 130 s each on 16 vCPUs (AMD EPYC).", "optB88-vdW single point on a slab in our DFT code, with a search for lower electronic states, 2 runs (72 to 77 atoms): 32 to 61 s each on 16 vCPUs (AMD EPYC, Intel Xeon).", "RPBE single point on a slab in our DFT code, with a search for lower electronic states, 2 runs (72 to 77 atoms): 26 to 47 s each on 16 vCPUs (AMD EPYC, Intel Xeon).", "searches for saddles and their ends with a learned potential, and not DFT (77 atoms): 43 s on one shared H100.", "rev-vdW-DF2 force constants of an adsorbate by finite differences in our DFT code (77 atoms): 1,079 s on 16 vCPUs (Intel Xeon)."]}